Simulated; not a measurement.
{"material": "amorphous SiO₂/largely crystalline HfO₂ with an oxide layer of 50% Ga and 50% Sn", "family": "dipole layers between amorphous silica and largely crystalline hafnia", "design": {"dopant": "Sn", "codopant": "Ga", "share": 50}, "added_cations_1e14_per_cm2": {"Ga": 3.63, "Sn": 3.63}, "method": "Learned potentials made this structure. NEP89 quenched the two films, and PET-MAD relaxed them, and then, with every mass set to 25 u, melted the middle of the stack at 5000 K, held it at 3200 K for 4.5 ps, cooled it to 1400 K in 9 ps and then to 100 K, and relaxed it. r²SCAN at 500 eV (PAW, Γ point, dipole correction) then relaxed it for up to 12 steps, towards 0.12 eV/Å. Atoms tagged 0 stayed where the potentials put them, and those tagged 2 moved as one body. The undoped stacks' and crystalline oxides' values were calculated beforehand in the DFT code, with the same PAW files. A threshold shift is the vacuum step of a blank, which is the same stack with a layer of HfO₂, less this stack's.", "check_against_measurements": "This method missed its check: for six elements, differences between mean shifts were 0.32 V off, where 0.25 was allowed and predicting no change gives 0.44. That supports a large change's direction, and not its size. The other quantities are unchecked. No measured shift was compared for Ga. No measured shift was compared for Sn.", "limits": "There is no silicon channel, gate metal or fixed charge, and the layer was put at the interface by hand. The potentials have no explicit long-range electrostatics. PET-MAD's energies favour large dipoles more than r²SCAN's do, so it probably exaggerates differences between layers. The slab's free faces can set its gap. The melt's height is fixed by an assumed volume for each oxide, which the added thickness mostly repeats.", "note": "This is one small glass. Its step scatters from glass to glass by 0.6 to 1.2 V, depending on the layer, so only the mean of many is a prediction. A state's shares are as the DFT code divides it among the atoms, and another division would give other shares.", "zero_of_the_shifts": "The blank only adds HfO₂ to HfO₂, which should shift nothing, yet its vacuum step lies 0.26 ± 0.05 V from that of the stack with no layer, for an unknown cause. So the zero of these shifts is unsure by about that much, and those from the blank were mostly more negative than the measured ones.", "threshold_shift_of_all_cells_V": {"mean": 0.035, "standard_error": 0.071, "cells": 122, "mean_from_the_stack_with_no_layer": 0.296}, "r2SCAN": {"vacuum_step_hafnia_less_silica_eV": -1.987, "slab_gap_eV": 3.416, "highest_filled_state_shares": {"O": 0.96, "Si": 0.0, "Hf": 0.03, "Sn": 0.01, "Ga": 0.0}, "lowest_empty_state_shares": {"O": 0.59, "Si": 0.02, "Hf": 0.07, "Sn": 0.29, "Ga": 0.03}, "threshold_shift_V": 0.043, "largest_force_left_eV_per_angstrom": 0.109, "dopants": {"Ga": {"effective_coordination_number": 4.17, "oxygen_bond_angstrom": 1.877, "share_of_its_oxygens_on_Si": 0.56, "share_of_its_oxygens_on_Hf": 0.31}, "Sn": {"effective_coordination_number": 4.96, "oxygen_bond_angstrom": 2.031, "share_of_its_oxygens_on_Si": 0.24, "share_of_its_oxygens_on_Hf": 0.65}}, "Si_O_Si_bridges": 41, "oxygens_on_one_Si": 14, "O_O_bonds": 0}, "structure_from_the_learned_potentials": {"cell_angstrom": [10.5, 10.5, 29.0], "elements": "O O O O O Si Si O Si Si Si Si O O O O O O Si O O O Si O Si Si O Si Si O O O O O O Si O O O O Si O O O O Si Si Si O O O Si Si Si O O O O O O O Si O O O Si O O Si Si O O Hf Hf O Hf Hf O Hf O O O O O Hf O O O O Hf O O Hf Hf Hf Hf Hf O Hf O O Hf Hf O O O O O O O O Hf O O Hf O Hf O O O O O Hf O O Hf O O O O O Hf O O O O Hf O Hf O O O Hf O Sn Ga Ga Ga Sn O O O O O O O O Ga Sn O Sn O O O O O", "tags": "1110001010101101001111000100110001011100111010110101001111011100011100002121211222111211111221211111222121112222222222212111111221222111211212221111111111111111111111", "positions_angstrom": [[7.388, 0.724, 9.825], [1.094, 7.973, 9.543], [8.281, 6.948, 12.185], [3.056, 2.138, 5.296], [9.836, 2.84, 7.589], [6.588, 8.017, 8.546], [8.139, 3.588, 14.744], [6.633, 6.939, 7.341], [2.686, 8.226, 9.285], [5.746, 5.693, 6.853], [7.812, 6.483, 10.668], [9.728, 3.36, 6.034], [9.294, 9.587, 10.535], [1.41, 2.071, 14.56], [7.892, 8.933, 8.391], [2.505, 0.092, 11.27], [4.562, 0.267, 6.463], [6.863, 2.815, 7.529], [3.722, 5.388, 13.272], [0.229, 0.772, 12.27], [6.576, 2.223, 12.04], [6.585, 7.367, 10.04], [1.737, 2.535, 6.13], [1.404, 1.349, 7.206], [3.181, 6.99, 6.709], [0.151, 6.639, 9.678], [0.522, 5.616, 8.538], [4.098, 9.515, 7.33], [8.752, 6.132, 13.508], [4.268, 9.108, 12.918], [2.936, 9.624, 8.482], [5.341, 8.984, 8.219], [10.031, 4.957, 6.16], [0.534, 8.008, 12.635], [1.696, 6.51, 6.308], [1.396, 1.292, 11.231], [3.583, 8.369, 10.619], [2.423, 6.104, 12.632], [3.284, 7.019, 8.344], [5.412, 4.876, 8.215], [3.884, 9.734, 11.461], [0.738, 1.592, 9.744], [7.421, 4.931, 10.741], [1.871, 3.975, 6.898], [2.117, 2.529, 12.05], [6.883, 3.196, 5.934], [0.877, 6.434, 12.448], [2.695, 2.581, 13.593], [3.531, 8.483, 6.207], [3.944, 1.62, 13.916], [0.426, 2.668, 5.174], [4.913, 8.121, 14.036], [5.512, 3.273, 8.329], [0.095, 1.511, 8.161], [9.057, 6.83, 9.681], [6.968, 0.037, 15.096], [0.528, 5.846, 11.008], [10.326, 5.663, 13.444], [6.562, 4.777, 5.804], [5.107, 0.205, 10.998], [9.564, 9.796, 13.951], [8.516, 10.167, 9.247], [9.449, 0.382, 8.063], [4.343, 6.039, 6.129], [8.344, 2.953, 5.326], [6.177, 1.401, 10.683], [5.513, 2.626, 9.801], [4.319, 6.618, 14.156], [0.892, 5.282, 7.0], [4.426, 1.811, 6.087], [4.299, 2.592, 7.51], [5.72, 2.302, 5.239], [7.345, 1.822, 23.396], [0.344, 3.409, 19.561], [2.092, 0.678, 23.816], [0.101, 8.216, 19.696], [3.845, 1.829, 23.396], [5.605, 9.583, 20.224], [5.631, 1.415, 15.039], [2.09, 5.932, 23.824], [0.342, 3.082, 21.817], [9.092, 8.372, 23.765], [2.411, 0.343, 17.025], [1.544, 9.134, 15.049], [3.99, 3.263, 19.473], [5.597, 0.678, 23.819], [10.43, 4.898, 18.286], [3.367, 1.324, 19.262], [8.368, 1.828, 18.644], [5.677, 5.592, 18.233], [5.614, 4.438, 20.165], [0.34, 5.607, 22.009], [3.84, 7.082, 23.393], [9.216, 0.198, 17.909], [9.093, 9.74, 22.287], [7.267, 8.415, 19.618], [7.357, 3.192, 19.653], [7.507, 4.732, 18.33], [8.901, 5.895, 17.254], [8.927, 7.21, 19.117], [9.09, 5.93, 23.826], [0.342, 1.825, 23.396], [5.594, 9.743, 22.29], [4.815, 3.873, 17.784], [5.592, 5.934, 23.823], [2.082, 9.418, 20.211], [0.551, 1.569, 18.688], [2.121, 4.1, 20.133], [7.345, 0.357, 21.998], [5.592, 3.12, 23.77], [9.093, 3.117, 23.779], [2.092, 9.746, 22.287], [2.089, 8.373, 23.759], [0.342, 8.333, 21.806], [7.343, 7.079, 23.396], [0.342, 0.36, 22.001], [9.092, 4.489, 22.304], [7.352, 3.08, 21.817], [5.589, 8.374, 23.765], [5.701, 7.125, 19.631], [3.843, 8.334, 21.807], [6.926, 6.979, 17.078], [1.832, 5.755, 17.73], [3.884, 9.069, 18.236], [9.005, 9.647, 20.073], [5.159, 0.354, 18.64], [1.659, 7.012, 19.374], [7.347, 8.329, 21.809], [3.841, 5.606, 22.01], [3.073, 4.099, 14.069], [3.846, 0.36, 22.003], [5.592, 4.494, 22.301], [2.094, 3.119, 23.771], [0.179, 6.863, 16.749], [5.732, 1.944, 19.665], [9.107, 4.029, 20.302], [0.341, 7.081, 23.393], [3.694, 5.931, 18.809], [3.669, 7.765, 19.756], [9.091, 0.673, 23.817], [7.03, 9.749, 18.036], [7.344, 5.606, 22.009], [2.09, 4.492, 22.3], [3.844, 3.082, 21.814], [10.3, 8.324, 15.269], [6.474, 4.063, 12.005], [10.116, 1.091, 14.195], [1.912, 0.21, 18.887], [7.028, 8.733, 15.918], [8.762, 7.031, 14.886], [9.035, 2.503, 14.011], [6.51, 7.997, 14.106], [4.869, 4.825, 12.307], [2.015, 3.617, 17.459], [8.936, 9.08, 16.562], [8.85, 4.43, 15.914], [2.8, 6.96, 16.56], [10.05, 9.492, 12.155], [1.366, 1.985, 16.591], [5.078, 1.096, 16.844], [2.927, 8.92, 16.412], [0.419, 9.536, 18.247], [7.786, 4.778, 13.564], [6.661, 3.073, 15.112], [4.677, 8.938, 15.48], [10.102, 1.088, 16.226]]}, "structure_after_r2SCAN": {"cell_angstrom": [10.5, 10.5, 29.0], "elements": "O O O O O Si Si O Si Si Si Si O O O O O O Si O O O Si O Si Si O Si Si O O O O O O Si O O O O Si O O O O Si Si Si O O O Si Si Si O O O O O O O Si O O O Si O O Si Si O O Hf Hf O Hf Hf O Hf O O O O O Hf O O O O Hf O O Hf Hf Hf Hf Hf O Hf O O Hf Hf O O O O O O O O Hf O O Hf O Hf O O O O O Hf O O Hf O O O O O Hf O O O O Hf O Hf O O O Hf O Sn Ga Ga Ga Sn O O O O O O O O Ga Sn O Sn O O O O O", "tags": "1110001010101101001111000100110001011100111010110101001111011100011100002121211222111211111221211111222121112222222222212111111221222111211212221111111111111111111111", "positions_angstrom": [[7.392, 0.72, 9.877], [1.072, 7.978, 9.517], [8.275, 6.993, 12.104], [3.056, 2.138, 5.296], [9.836, 2.84, 7.589], [6.588, 8.017, 8.546], [8.045, 3.701, 14.66], [6.633, 6.939, 7.341], [2.664, 8.224, 9.268], [5.746, 5.693, 6.853], [7.794, 6.483, 10.611], [9.728, 3.36, 6.034], [9.333, 9.563, 10.467], [1.239, 2.254, 14.408], [7.892, 8.933, 8.391], [2.46, 0.163, 11.211], [4.562, 0.267, 6.463], [6.863, 2.815, 7.529], [3.662, 5.435, 13.17], [0.189, 0.818, 12.218], [6.465, 2.244, 12.08], [6.549, 7.37, 10.034], [1.737, 2.535, 6.13], [1.404, 1.349, 7.206], [3.181, 6.99, 6.709], [0.1, 6.663, 9.634], [0.522, 5.616, 8.538], [4.098, 9.515, 7.33], [8.689, 6.192, 13.449], [4.089, 9.17, 12.9], [2.936, 9.624, 8.482], [5.341, 8.984, 8.219], [10.031, 4.957, 6.16], [0.433, 8.048, 12.716], [1.696, 6.51, 6.308], [1.348, 1.353, 11.182], [3.528, 8.392, 10.616], [2.353, 6.158, 12.551], [3.284, 7.019, 8.344], [5.412, 4.876, 8.215], [3.81, 9.781, 11.424], [0.696, 1.634, 9.715], [7.407, 4.929, 10.692], [1.871, 3.975, 6.898], [2.019, 2.646, 11.933], [6.883, 3.196, 5.934], [0.796, 6.476, 12.452], [2.561, 2.681, 13.48], [3.531, 8.483, 6.207], [3.773, 1.667, 13.753], [0.426, 2.668, 5.174], [4.804, 8.171, 13.95], [5.512, 3.273, 8.329], [0.095, 1.511, 8.161], [9.003, 6.818, 9.58], [6.79, 0.22, 14.871], [0.397, 5.931, 11.012], [10.256, 5.688, 13.44], [6.562, 4.777, 5.804], [5.074, 0.206, 10.984], [9.328, 9.913, 13.792], [8.508, 10.175, 9.232], [9.449, 0.382, 8.063], [4.343, 6.039, 6.129], [8.344, 2.953, 5.326], [6.153, 1.398, 10.7], [5.526, 2.635, 9.806], [4.277, 6.646, 14.063], [0.892, 5.282, 7.0], [4.426, 1.811, 6.087], [4.299, 2.592, 7.51], [5.72, 2.302, 5.239], [7.107, 2.108, 23.167], [0.133, 3.718, 19.339], [1.854, 0.964, 23.587], [-0.135, 8.46, 19.462], [3.606, 2.115, 23.167], [5.325, 9.829, 19.991], [5.507, 1.626, 14.8], [1.851, 6.218, 23.595], [0.103, 3.368, 21.588], [8.854, 8.658, 23.536], [2.196, 0.649, 16.831], [1.274, 9.547, 14.898], [3.763, 3.493, 19.3], [5.358, 0.964, 23.59], [10.215, 5.256, 18.148], [3.137, 1.588, 19.045], [8.107, 2.066, 18.409], [5.438, 5.839, 18.035], [5.381, 4.716, 19.931], [0.101, 5.893, 21.78], [3.601, 7.368, 23.164], [8.965, 0.423, 17.714], [8.854, 10.026, 22.058], [7.032, 8.662, 19.417], [7.142, 3.44, 19.417], [7.275, 4.942, 18.071], [8.675, 6.118, 17.038], [8.67, 7.47, 18.93], [8.851, 6.216, 23.597], [0.103, 2.111, 23.168], [5.355, 10.029, 22.062], [4.498, 4.148, 17.594], [5.353, 6.22, 23.594], [1.859, 9.718, 19.994], [0.318, 1.862, 18.489], [1.914, 4.412, 19.904], [7.106, 0.643, 21.769], [5.353, 3.406, 23.542], [8.855, 3.403, 23.55], [1.853, 10.032, 22.058], [1.85, 8.659, 23.53], [0.103, 8.619, 21.577], [7.104, 7.365, 23.167], [0.103, 0.646, 21.772], [8.853, 4.775, 22.075], [7.113, 3.366, 21.588], [5.35, 8.66, 23.536], [5.49, 7.374, 19.44], [3.604, 8.62, 21.578], [6.721, 7.207, 16.899], [1.616, 6.074, 17.505], [3.646, 9.362, 17.997], [8.77, 9.915, 19.846], [4.927, 0.62, 18.407], [1.463, 7.315, 19.185], [7.108, 8.615, 21.58], [3.603, 5.892, 21.781], [3.012, 4.167, 13.987], [3.607, 0.646, 21.774], [5.354, 4.78, 22.072], [1.856, 3.405, 23.542], [-0.057, 7.184, 16.663], [5.499, 2.206, 19.442], [8.874, 4.286, 20.074], [0.102, 7.367, 23.164], [3.485, 6.345, 18.461], [3.472, 8.093, 19.528], [8.852, 0.959, 23.588], [6.793, 9.991, 17.828], [7.106, 5.892, 21.78], [1.851, 4.778, 22.071], [3.606, 3.368, 21.585], [10.123, 8.529, 15.126], [6.416, 4.097, 11.939], [9.954, 1.196, 14.049], [1.671, 0.487, 18.667], [6.811, 8.964, 15.772], [8.646, 7.102, 14.812], [8.877, 2.613, 13.854], [6.402, 8.136, 13.975], [4.796, 4.85, 12.202], [1.689, 3.922, 17.249], [8.715, 9.312, 16.374], [8.81, 4.531, 15.808], [2.446, 7.281, 16.22], [10.007, 9.539, 12.102], [1.102, 2.26, 16.412], [4.879, 1.274, 16.577], [2.725, 9.236, 16.167], [0.191, 9.806, 18.044], [7.681, 4.88, 13.487], [6.556, 3.252, 15.067], [4.554, 8.982, 15.397], [9.877, 1.298, 16.037]]}, "run_times": ["melt and quench of 2 cells with the learned potential PET-MAD, 64 runs (166 atoms): 2,485 to 5,979 s each on 4 vCPUs (AMD EPYC, Intel Xeon).", "r²SCAN relaxation, 128 runs (166 atoms): 150 to 1,558 s each on 16 vCPUs (AMD EPYC, Intel Xeon).", "HSE06 single point, 4 runs (166 atoms): 434 to 637 s each on 16 vCPUs (AMD EPYC)."]}